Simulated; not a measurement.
{"formula": "TeSe", "space_group": "P1", "property": "electric field gradients and quadrupole couplings", "method": {"name": "r²SCAN+rVV10", "program": "dft", "known_error": "In our tests on 74 crystals, 83 quadrupole couplings of various elements lay typically 10% from the measured ones, and within 25% four times in five, though small ones can be far off."}, "notes": ["The gradients are for atoms at rest. Vzz is the tensor's principal value of largest size. A site's number counts its element's sites in the structure's order.", "Spin–orbit coupling is left out, which can move the gradients at and beside Te. In our tests it moved some heavy elements' by next to nothing, and Bi's in Bi₂Se₃ by over half.", "The remaining notes are on the crystal's structure and ground state.", "Without spin–orbit coupling, a narrow gap in r²SCAN+rVV10 of a compound of Sb, Te, Hg or Tl can be too wide as well as too narrow.", "With spin–orbit coupling a gap in r²SCAN+rVV10 is usually too narrow, so it needn't be nearer the real one than the gap without."], "values": {"sites": {"Te1": {"Vzz_1e21_V_per_m2": -85.0, "asymmetry": 0.24}, "Te2": {"Vzz_1e21_V_per_m2": -69.9, "asymmetry": 0.37}, "Te3": {"Vzz_1e21_V_per_m2": -69.8, "asymmetry": 0.39}, "Se1": {"Vzz_1e21_V_per_m2": -36.9, "asymmetry": 0.47, "Vzz_axis": "at 88° to its shortest bond (to Te)"}, "Se2": {"Vzz_1e21_V_per_m2": -45.0, "asymmetry": 0.51, "Vzz_axis": "at 88° to its shortest bond (to Se)"}, "Se3": {"Vzz_1e21_V_per_m2": -45.7, "asymmetry": 0.5, "Vzz_axis": "at 88° to its shortest bond (to Se)"}}}, "structure": {"cell": {"a": 4.314, "b": 4.361, "c": 10.987, "alpha": 89.07, "beta": 89.46, "gamma": 61.11}, "sites": [["Te", "1a", 0, 0, 0], ["Te", "1a", 0.0043, 0.9924, 0.5149], ["Te", "1a", 0.7362, 0.7229, 0.336], ["Se", "1a", 0.5047, 0.2229, 0.1666], ["Se", "1a", 0.504, 0.23, 0.6816], ["Se", "1a", 0.734, 0.7725, 0.8357]], "relaxed_in": "r²SCAN+rVV10", "starting_structure": "a calculated one from the Materials Project"}, "ground_state": {"method": "r²SCAN+rVV10", "program": "dft", "energy_above_hull_meV_per_atom": 2, "magnetic_order": "none"}, "notes_on_the_results": {"notes": ["By Löwdin's projections, Se1's p orbital along the axis of Vzz holds 1.73 electrons, and the two across it 1.27 each on average; Se2's p orbital along the axis of Vzz holds 1.76 electrons, and the two across it 1.21 each on average; Se3's p orbital along the axis of Vzz holds 1.76 electrons, and the two across it 1.20 each on average. These counts move charge from anions to cations, so they compare only between sites with like neighbours, and to about 0.03 electron. They can explain a change of tens of percent in a gradient, but no smaller one."]}, "run_times": {"this_property": ["r²SCAN+rVV10 single point with electric field gradients (6 atoms, 252 k-points): 22 s on 16 vCPUs (Intel Xeon).", "r²SCAN+rVV10 single point (6 atoms, 252 k-points): 12 s on 16 vCPUs (AMD EPYC).", "Together these used 9.1 vCPU-minutes."]}}